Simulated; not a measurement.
{"formula": "Ba3Y2O5Cl2", "space_group": "I4/mmm", "property": "refractive index and optical absorption", "method": {"name": "r²SCAN by independent particles, moved to HSE06's gap, without excitons, local fields, phonons or spin–orbit coupling", "program": "dft", "known_error": "In our tests on 54 crystals with direct gaps over 1.2 eV, it missed the refractive index measured below the gap by 3% on average, while Abbe numbers were about a quarter too high, and absorption near the edge was often only half the measured."}, "notes": ["Coordinates of k are in the reciprocal axes of the conventional cell.", "The remaining notes are on the crystal's structure and ground state.", "The gap in r²SCAN is typically 20 to 30% too narrow, by our tests."], "structure": {"cell": {"a": 4.421, "c": 24.933}, "sites": [["Ba", "2a", 0, 0, 0], ["Ba", "4e", 0, 0, 0.1617], ["Y", "4e", 0, 0, 0.4145], ["O", "2b", 0, 0, 0.5], ["O", "8g", 0, 0.5, 0.0968], ["Cl", "4e", 0, 0, 0.2947]], "relaxed_in": "r²SCAN", "starting_structure": "a calculated one from the Open Quantum Materials Database"}, "values": {"refractive_index_at_long_wavelengths": 1.87, "electronic_permittivity": 3.48, "refractive_index_at_589_nm": 1.9, "refractive_index_at_589_nm_by_polarisation": {"across c": 1.89, "along c": 1.9}, "birefringence_at_long_wavelengths": 0.004, "birefringence_at_589_nm": 0.005, "abbe_number": 41, "onset_of_direct_absorption_at_1_per_μm_eV": 5.97, "onset_above_band_gap_eV": 0.79, "onset_of_direct_absorption_at_10_per_μm_eV": 6.39, "direct_absorption_at_589_nm_per_μm": 0, "efficiency_of_an_ideal_solar_cell_0.5_μm_thick_by_direct_absorption_percent": 0.0}, "ground_state": {"method": "r²SCAN", "program": "dft", "energy_above_hull_meV_per_atom": 0, "magnetic_order": "none"}, "notes_on_the_results": {"notes": ["Every transition is moved up by 1.00 eV, which makes the least direct gap 5.21 eV, as in HSE06. The band gap in HSE06 is 5.18 eV, and without phonons nothing is absorbed between the two.", "The transition across r²SCAN's least direct gap, at the zone-boundary point k = (0, 0, 1), is forbidden or nearly so: its Kane energy 2|p|²/m is under 0.01 eV. The first transition at that point whose mean Kane energy is 1 eV or more lies 0.78 eV higher.", "Direct absorption that is under 1 per μm, but can still matter in a thick piece, begins at the least direct gap of 5.21 eV.", "Some polarisation reaches 1 per μm at 5.97 eV, and at 6.18 eV all of them do, a spread of 0.21 eV. By axis, it is first reached at 5.97 eV across c and 6.18 eV along c.", "Up to 12 eV, the mean ε₂, smoothed by 0.1 eV, has peaks of 5.2 at 7.2 eV and 5.5 at 9.4 eV.", "The onsets share the error of HSE06's gap. In our tests on crystals other than halides to which it gave 4 to 6 eV, HSE06 missed 14 measured band gaps by 0.4 eV on average, nearly always too narrow, and 28 edges of absorption by as much, either way."]}, "run_times": {"this_property": ["HSE06 single point with band energies (12 atoms, 25 k-points, bands at 4 k-points): 13 s on 16 vCPUs (Intel Xeon).", "r²SCAN single point with independent-particle optics (12 atoms, 100 k-points, 50-point k-mesh for the optics, 121 bands, k·p interpolation between the k-points): 26 s on 4 vCPUs (AMD EPYC).", "r²SCAN single point with independent-particle optics (12 atoms, 100 k-points, 1 k-point for the optics, 50 empty bands): 10 s on 4 vCPUs (AMD EPYC).", "Together these used 5.9 vCPU-minutes."]}}